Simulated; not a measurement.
{"formula": "TaON", "space_group": "P2_1/c", "property": "band gap under pressure", "method": {"name": "r²SCAN, from cells of slightly less and more volume with the shape and atoms relaxed, at 0 K", "program": "our DFT code", "known_error": "In our tests of r²SCAN on nine mostly stiff crystals without moments, the gap's dE/d ln V was on average 1.0 eV from the measured one and its dE/dP 7 meV per GPa, though a soft crystal's error per GPa can be many times that."}, "notes": ["The slopes leave out spin–orbit coupling, which can change them.", "The remaining notes are on the crystal's structure and ground state.", "The gap in r²SCAN is typically 20 to 30% too narrow, by our tests."], "caution": "Some of these results are doubtful; see the notes after them.", "structure": {"cell": {"a": 4.971, "b": 5.035, "c": 5.186, "beta": 99.63}, "sites": [["Ta", "4e", 0.2069, 0.0453, 0.2839], ["O", "4e", 0.4378, 0.1742, 0.653], ["N", "4e", 0.0558, 0.744, 0.5211]], "relaxed_in": "r²SCAN", "starting_structure": "a measured one from the Crystallography Open Database"}, "values": {"gap_slope_with_pressure_meV_per_GPa": -2.4, "gap_slope_with_log_volume_eV": 0.69, "least_direct_gap_slope_with_log_volume_eV": 1.14, "hydrostatic_bulk_modulus_GPa": 291}, "ground_state": {"method": "r²SCAN", "program": "our DFT code", "energy_above_hull_meV_per_atom": 0, "band_gap_eV": 2.34, "band_gap_with_spin_orbit_eV": 2.33, "magnetic_order": "none"}, "notes_on_the_results": {"notes": ["With 2% less and more volume (steps of 0.02 in ln V), and the shape and atoms relaxed, the pressure changes by +6.08 and −5.54 GPa, which is a bulk modulus of 291 GPa. Each 1% of volume changes a by 0.39%, b by 0.26% and c by 0.36%, and the angles too.", "The r²SCAN gap changes by −14 meV when squeezed and by +13 meV when stretched, so dE/d ln V is 0.69 eV and dE/dP is −2.4 meV per GPa.", "The least direct gap changes by −23 meV when squeezed and by +23 meV when stretched, so its dE/d ln V is 1.14 eV and its dE/dP is −3.9 meV per GPa.", "A slope of under 1 eV in the volume is within the method's error, so even its sign is unsure.", "The remaining notes are on the crystal's structure and ground state.", "Only estimates put some other structures of this formula higher, so one may still be lower. They rest partly on a stored DFT result in ABINIT's r²SCAN, shifted by a fit to the scale of our DFT code's r²SCAN, and partly on a structure that a learned potential relaxed, and DFT didn't."]}, "run_times": {"this_property": ["Our DFT code, r²SCAN relaxation in a fixed cell, 7 runs (12 atoms, 280 k-points): from 13 s (3 steps) to 36 s (6 steps) on 16 vCPUs (AMD EPYC), summing to 2.8 min.", "Our DFT code, r²SCAN single point with band energies, 3 runs (12 atoms): from 16 s (80 k-points, bands at 74 k-points) to 19 s (90 k-points, bands at 90 k-points) on 4 vCPUs (AMD EPYC), summing to 53 s.", "Together these used 48 vCPU-minutes."]}}